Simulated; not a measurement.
{"formula": "TmAcWO6", "space_group": "P312", "property": "point defect", "of": {"defect": "Zr on Ac's site"}, "method": {"name": "r²SCAN supercell at one k-point, searched from several starting structures in PBEsol, corrected for its size, and set against HSE06's band edges", "program": "VASP 6.6.1, with our DFT code for the band edges and the permittivity, and pydefect 0.10.1 for the correction", "known_error": "Twenty donors' levels were 0.15 eV from measured ones on average, but the seven deeper than 0.1 eV were 0.4 off and the worst 1.4; formation energies were 0.5 eV off for Schottky and Frenkel pairs, nearly all in halides, and a like calculation of neutral oxygen vacancies was 0.8 eV off."}, "notes": ["Charges from +1 to −1 were calculated, in a supercell of 54 atoms whose images lie 9.5 Å apart. There, at one mean-value k-point, away from Γ, VASP relaxed ten defect structures with PBEsol, and then, with r²SCAN, the best at each charge that the defect held. A relaxation stops, often at its first step in the second functional, once it is predicted to gain under 4 meV more in the first or 8 meV in the second, and that gain is counted. One that runs out of steps may have up to 50 meV left. The size correction (after Kumagai and Oba) uses a static permittivity of 22 to 23 by axis.", "Only the nearest neighbours are listed, so longer bonds may be left out. In such a compound of W, HSE06's gap may be too wide as well as too narrow, and the levels' depths err with it. The edges' error also passes into the formation energies of charged states, and of those with a shallow or localised carrier.", "The remaining notes are on the crystal's structure and ground state.", "Tm is calculated as trivalent, with its 4f electrons held in the core, so their moment and levels are left out. Its PAW file is pslibrary's, regenerated with an added f projector that was set by agreement with VASP.", "Tm's empty 4f level may really lie below the conduction band, and narrow the gap.", "The gap in r²SCAN is usually too narrow, unless a real 4f level lies inside it.", "With spin–orbit coupling a gap in r²SCAN is usually too narrow, so it needn't be nearer the real one than the gap without.", "The ground state's values with spin–orbit coupling are our DFT code's without it, plus the changes that VASP finds in r²SCAN, since our DFT code can't add it with our PAW files that hold 4f electrons in the core."], "caution": "Some of these results are doubtful; see the notes after them.", "values": {"host_band_gap_eV": 4.68, "stable_charges": [1, 0], "further_charges_may_be_stable": true, "transition_levels": [{"charges": "+1/0", "above_valence_band_eV": 3.67, "below_conduction_band_eV": 1.0, "kind": "electron localised at the defect"}], "formation_energy_with_fermi_level_at_valence_band_top_eV": {"+1": -0.84, "0": 2.83}, "formation_energy_with_fermi_level_in_mid_gap_eV": 1.5, "growth_for_these_energies": {"favours_the_defect": "most", "chemical_potentials_from_elements_at_0_K_eV": {"Zr": -4.38, "Ac": -4.23}, "in_equilibrium_with": ["the phases into which the crystal would decompose, in its place", "elemental W", "solid Ac₂WO₆ (structure by analogy)", "solid Ac₂W₂O₉ (structure by analogy)", "solid Tm₆WO₁₂ from the Materials Project", "solid Tm₄Zr₃O₁₂ from the Materials Project"]}, "unpaired_electrons": {"+1": 0, "0": 1}, "capture_of_a_carrier": {"charge_before": 0, "captures": "hole", "zero_phonon_line_eV": 3.67, "relaxation_energy_eV": 1.09, "mean_phonon_energy_meV": 75, "huang_rhys_factor": 14.4, "classical_barrier_to_nonradiative_capture_eV": 1.54, "emission_peak_if_radiative_eV": 2.59, "emission_width_at_300_K_eV": 0.71}}, "structure": {"cell": {"a": 5.498, "c": 5.224}, "sites": [["Tm", "1a", 0, 0, 0], ["Ac", "1d", "1/3", "2/3", 0.5], ["W", "1e", "2/3", "1/3", 0], ["O", "6l", 0.3692, 0.0546, 0.7906]], "relaxed_in": "r²SCAN", "starting_structure": "a calculated one from the Alexandria database"}, "ground_state": {"method": "r²SCAN", "program": "our DFT code", "energy_above_hull_meV_per_atom": 65, "magnetic_order_without_4f_moments": "none"}, "notes_on_the_results": {"notes": ["Aligned by the mean electrostatic potential, HSE06's valence-band top lies 0.70 eV below r²SCAN's, and its conduction-band bottom 0.42 eV above r²SCAN's, whose gap is 3.56 eV with the supercell's settings. These values leave out spin–orbit coupling, which narrows the ground state's gap by 0.13 eV. The 4f electrons of Tm are held in the core, so any band edge, level or trapping that they would bring is left out. Unless it is said below, a deep level stays put while those edges move, so its depth changes by that edge's shift.", "At the level (+1/0) the electron is localised on a single W (one with 6 O neighbours). Its energy is taken from the orbital that it fills, in the distorted cell with that orbital empty, since r²SCAN would spread it out, and moves with the conduction-band bottom from r²SCAN to HSE06. It isn't known whether the defect can turn negative, since no starting structure put a second electron into the first one's distortion.", "At a charge of +1, it has 6 O at 2.00 to 2.64 Å, where Ac had 6 O at 2.54 Å, and lies 0.3 Å off the site. At a charge of 0 the defect has the localised electron. 70% of its orbital is on one W, with 20% in all on three O nearby. The W's 6 bonds to O, of 1.83 to 2.31 Å, lengthen by between 0.00 and 0.11 Å.", "These energies put the crystal 65 meV per atom above its competing phases of other formulas, so it is taken as level with them, which narrows the chemical potentials' range or fixes them.", "At a charge of 0 the defect can capture a hole from the valence-band top, which frees 3.67 eV. The atoms then move, by 2.9 amu^½ Å in mass-weighted distance, and give 1.09 eV to phonons, so the emission peaks at 2.59 eV. Of that relaxation, 0.43 eV is the correction for the cell's size, mostly for the ions' polarisation beyond it. The motion and its forces are only those within the cell. By the forces that set off that motion, the phonons' mean energy is 75 meV, and so the Huang–Rhys factor is 14. That makes the band 0.67 eV wide at half its height in the cold, and 0.71 eV at 300 K. The two states' parabolas cross 1.5 eV up, which is the classical barrier to capture without light. Any error in HSE06's gap passes into these energies. Stiff modes rule the phonons' mean energy, so the Huang–Rhys factor is a lower bound. This isn't the light of a transition within Zr's own d or f shells, which wasn't calculated. The hole is taken from its band's edge, though by this method it first traps itself in this crystal, by 0.78 eV, which would lower the zero-phonon line by as much. In our tests in GaN, this method's emission peaks were 0.15 to 0.9 eV too low.", "Where Zr has a partly filled d or f shell, its levels are less sure, since r²SCAN misplaces such a shell. At a charge of −1 the extra electrons spread widely from each of the search's usual starting structures that settled in PBEsol, whose conduction band lies too low. So three distorted starting structures were relaxed again at a k-point where that band lies 0.10 eV higher. None gave a settled structure with those electrons localised in the gap. A DX centre isn't ruled out.", "By this method an electron also traps itself in the perfect crystal, by 0.66 eV, so no more than the rest of its depth binds it to the defect.", "O₂ is taken as no richer than at 1000 K and 1 bar, and all else is at 0 K. With the Fermi level less than 0.84 eV above the valence-band top its energy is below zero, so it would form until it had pushed the Fermi level back. No growth is in equilibrium with so unstable a crystal. Its own atoms' chemical potentials are on average 0.07 eV higher than those that are used, and one element's may be many times that, which would shift the formation energies, but not the levels.", "The remaining notes are on the crystal's structure and ground state.", "The ground state's band edges weren't searched for again with spin–orbit coupling, so its gap with that may be too wide."]}, "run_times": {"this_property": ["Our DFT code, r²SCAN single point (9 atoms, 81 k-points): 8 s on 4 vCPUs (Intel Xeon).", "Our DFT code, HSE06 single point with band energies (9 atoms, 4×4×4 k-mesh, bands at 1 k-point): 1.9 min on 16 vCPUs (Intel Xeon).", "Our DFT code, r²SCAN single point with band energies (9 atoms, 150 k-points, bands at 4 k-points): 15 s on 4 vCPUs (Intel Xeon).", "Our DFT code, r²SCAN DFPT Γ-point phonons, permittivity and Born charges with their ground state (9 atoms, 81 k-points, 160-point k-mesh for the field's response in a reduced basis, 432-point k-mesh for the sum of the electric susceptibility): 3.6 min on 16 vCPUs (Intel Xeon).", "pydefect, finite-size charge corrections, 15 runs: 2 to 3 s each on 4 vCPUs, summing to 39 s.", "Its runs, timed or not, include those on the perfect crystal, and any on an element, but not those behind its hull of competing phases."]}}